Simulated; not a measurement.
{"material": "BaGe on AlGaN₂(10-10)", "family": "contacts to nitride semiconductors", "design": {"semiconductor": "AlGaN2", "face": "(10-10)", "contact": "BaGe"}, "name": "BaGe on AlGaN₂(10-10)", "semiconductor": "AlGaN2", "semiconductor_face": "(10-10)", "contact": "BaGe", "contact_structure": "relaxed from COD 2311050", "contact_space_group": "Cmcm", "spin": "none, so any magnetic order is left out", "terminating_element": null, "segregated_element": null, "method": "Periodic cells of alternating semiconductor and contact, each with two interfaces and its own orientation of the contact, which takes the strain. The learned potential PET-MAD chose each cell's endings and arrangement. Our DFT code then relaxed all but the semiconductor's middle in r²SCAN (PAW, 480 eV). A barrier joins r²SCAN's Fermi level to the bulk's HSE06 band edges through the electrostatic potential in that middle, with spin–orbit coupling in the valence edge. It is the named face's, and the interface energy is the mean of that face's and the opposite one's. The interface energy is against the bulk semiconductor and the strained contact, whose strain energy is the learned potential's, at the chemical potentials given, which are in the middle of any range that is left free, and against the pure element for any added atoms. That with no reservoir has each cell at the potentials that favour it least, of those that the two crystals allow with the difference between the two mixed elements held as given. A relaxation has settled once its forces are under 0.12 eV/Å and the next step promises under 0.03 eV, or once they are under 0.35 eV/Å and two steps have gained under 0.03 eV.", "check_against_measurements": {"summary": "This method failed its comparison with measurements on such contacts. Against published electron barriers of 13 contacts on GaN and AlN, it was 1.16 eV off (root mean square), though studies of n-type and p-type layers differ by more than that among themselves. Within one study, the difference between two contacts was 1.00 eV off, which is worse than the 0.42 eV of predicting none. AlGaN₂, BN, most compounds and interface energies are unchecked. That comparison came before the search was made to favour stoichiometric faces, and a rerun of most of its cases was still worse than predicting none. The calculated gaps of GaN and AlN are 3.15 and 5.61 eV, against a measured 3.43 (Liu et al., MRS Proceedings) and 6.02 (Physical Review B 82, 075208, 2010). So these values are this method's, and aren't known to be a real contact's.", "properties": {}}, "notes": ["this face is nonpolar, but the ordered crystal's two sides differ, so the barrier is one side's, and is rough, as the potential's slope in the semiconductor's middle is followed in a straight line to the face", "every interface is clean and at 0 K; the search lets the outer 3 to 4 Å of each crystal mix, which for a reactive metal can take up most or all of the contact, as that may be only 11 Å thick", "the search is short and can miss the lowest arrangement, and the barriers have no image lowering or band bending", "the k-mesh is shifted to leave out the zone's centre, so states at a band's very edge aren't sampled; a negative barrier means that the Fermi level lies in the band, and its size is rough", "VASP supplied the band edges' small steps from the k-mesh to the true extrema, and the spin–orbit shift", "the two mixed elements' chemical potentials differ as the energies of formation of AlN and GaN do, or as nearly as the contact allows", "in choosing the cells, any more or less N than a stoichiometric face has was priced at whichever end of the semiconductor's range of chemical potentials favours it least", "AlGaN₂ is an ordered crystal, which stands for the alloy with equal parts"], "electron_barrier_eV": 1.74, "hole_barrier_eV": 2.45, "hse06_band_gap_eV": 4.18, "interface_energy_J_per_m2": 1.29, "interface_energy_with_no_reservoir_J_per_m2": 1.51, "values_are": "means over the cells", "cells_without_a_result": 0, "barrier_standard_error_eV": 0.35, "barrier_standard_error_is": "from these cells' scatter", "chemical_potentials_against_the_elements_eV": {"Al": -2.6, "Ga": -0.65, "N": -0.65, "Ba": -0.72, "Ge": -0.72}, "cells": [{"contact_face": "(010)", "contact_strains_percent": [0.4, -3.0], "area_angstrom2": 64.1, "formula": "Al36Ba18Ga36Ge18N72", "electron_barrier_eV": 1.38, "hole_barrier_eV": 2.8, "interface_energy_J_per_m2": 1.3, "rough_electron_barrier_at_the_opposite_face_eV": 0.92, "k_mesh": [6, 2, 1], "largest_force_eV_per_angstrom": 0.021, "relaxation_settled": true, "thickest_mixed_layer_angstrom": 0.0, "contact_atoms": 36, "contact_atoms_over_3.6_angstrom_from_the_semiconductors": 24, "structure_from_the_learned_potential": {"lattice_angstrom": [[0.0, 5.098, 0.0], [-12.582, 0.0, 0.0], [-0.4, 2.47, 42.797]], "species": ["Ge", "Ge", "Ge", "Ge", "Ge", "Ge", "Ba", "Ba", "Ba", "N", "Al", "N", "N", "Al", "N", "Al", "Al", "N", "N", "Ga", "Ga", "Ga", "Ga", "N", "N", "Al", "Al", "N", "N", "N", "N", "Al", "Al", "N", "N", "N", "N", "Ga", "Ga", "Ga", "Ga", "Al", "N", "Al", "N", "Al", "N", "Al", "N", "Ga", "N", "Ga", "N", "Ga", "N", "Ga", "N", "Al", "N", "Al", "N", "Al", "N", "Al", "N", "Ga", "N", "Ga", "N", "Ga", "N", "Ga", "N", "Al", "N", "Al", "N", "Al", "N", "Al", "N", "Ga", "N", "Ga", "N", "Ga", "N", "Ga", "N", "Al", "N", "Al", "N", "Al", "N", "Al", "N", "Ga", "N", "Ga", "N", "Ga", "N", "Ga", "N", "Al", "N", "Al", "N", "Al", "N", "Al", "N", "Ga", "N", "Ga", "N", "Ga", "N", "Ga", "N", "Al", "Al", "Al", "Al", "N", "N", "N", "N", "N", "N", "Ga", "Ga", "N", "N", "Ga", "Ga", "Al", "Al", "Al", "Al", "N", "N", "N", "N", "Ga", "N", "N", "N", "N", "Ga", "Ga", "Ga", "Ba", "Ba", "Ba", "Ge", "Ge", "Ge", "Ge", "Ge", "Ge", "Ba", "Ba", "Ba", "Ba", "Ba", "Ba", "Ge", "Ge", "Ge", "Ge", "Ge", "Ge", "Ba", "Ba", "Ba", "Ba", "Ba", "Ba"], "cartesian_positions_angstrom": [[-10.595, 0.171, -16.192], [-2.195, 0.168, -16.189], [-6.393, 0.159, -16.116], [-0.092, 0.189, -14.648], [-8.606, 0.187, -14.551], [-4.198, 0.189, -14.544], [-6.442, 2.724, -13.785], [-2.063, 2.728, -13.688], [-10.702, 2.728, -13.672], [-0.001, 3.159, -11.455], [-0.008, 4.995, -11.339], [-9.441, 3.178, -11.366], [-3.139, 3.187, -11.336], [-9.388, 4.997, -11.265], [-6.29, 3.202, -11.277], [-3.193, 4.996, -11.211], [-6.285, 4.955, -10.93], [-11.006, 0.568, -10.544], [-1.578, 0.573, -10.522], [-11.029, 2.546, -10.477], [-1.545, 2.548, -10.471], [-7.896, 2.548, -10.455], [-4.691, 2.548, -10.452], [-7.874, 0.59, -10.415], [-4.709, 0.594, -10.39], [-11.016, 5.086, -8.635], [-1.562, 5.087, -8.621], [-11.018, 3.198, -8.659], [-1.562, 3.199, -8.651], [-7.873, 3.201, -8.624], [-4.712, 3.202, -8.618], [-7.89, 5.086, -8.545], [-4.696, 5.086, -8.531], [-12.578, 0.578, -7.751], [-9.464, 0.58, -7.726], [-3.118, 0.581, -7.718], [-6.295, 0.576, -7.715], [-12.58, 2.545, -7.719], [-9.452, 2.548, -7.715], [-3.13, 2.548, -7.713], [-6.293, 2.547, -7.71], [-6.291, 0.002, -5.873], [-6.292, 3.21, -5.91], [-3.137, 0.005, -5.879], [-3.144, 3.211, -5.912], [-12.58, 0.007, -5.897], [-12.581, 3.21, -5.918], [-9.444, 0.006, -5.883], [-9.439, 3.211, -5.914], [-7.864, 2.55, -4.994], [-7.864, 0.584, -4.994], [-4.718, 2.55, -4.994], [-4.718, 0.584, -4.994], [-1.573, 2.55, -4.994], [-1.573, 0.584, -4.994], [-11.009, 2.55, -4.994], [-11.009, 0.584, -4.994], [-4.718, 0.012, -3.178], [-4.718, 3.217, -3.178], [-1.573, 0.012, -3.178], [-1.573, 3.217, -3.178], [-11.009, 0.012, -3.178], [-11.009, 3.217, -3.178], [-7.864, 0.012, -3.178], [-7.864, 3.217, -3.178], [-6.291, 2.55, -2.27], [-6.291, 0.584, -2.27], [-3.145, 2.55, -2.27], [-3.145, 0.584, -2.27], [-12.582, 2.55, -2.27], [-12.582, 0.584, -2.27], [-9.436, 2.55, -2.27], [-9.436, 0.584, -2.27], [-3.145, 0.012, -0.454], [-3.145, 3.217, -0.454], [-12.582, 0.012, -0.454], [-12.582, 3.217, -0.454], [-9.436, 0.012, -0.454], [-9.436, 3.217, -0.454], [-6.291, 0.012, -0.454], [-6.291, 3.217, -0.454], [-4.718, 2.55, 0.454], [-4.718, 0.584, 0.454], [-1.573, 2.55, 0.454], [-1.573, 0.584, 0.454], [-11.009, 2.55, 0.454], [-11.009, 0.584, 0.454], [-7.864, 2.55, 0.454], [-7.864, 0.584, 0.454], [-1.573, 0.012, 2.27], [-1.573, 3.217, 2.27], [-11.009, 0.012, 2.27], [-11.009, 3.217, 2.27], [-7.864, 0.012, 2.27], [-7.864, 3.217, 2.27], [-4.718, 0.012, 2.27], [-4.718, 3.217, 2.27], [-3.145, 2.55, 3.178], [-3.145, 0.584, 3.178], [-12.582, 2.55, 3.178], [-12.582, 0.584, 3.178], [-9.436, 2.55, 3.178], [-9.436, 0.584, 3.178], [-6.291, 2.55, 3.178], [-6.291, 0.584, 3.178], [-12.582, 0.012, 4.994], [-12.582, 3.217, 4.994], [-9.436, 0.012, 4.994], [-9.436, 3.217, 4.994], [-6.291, 0.012, 4.994], [-6.291, 3.217, 4.994], [-3.145, 0.012, 4.994], [-3.145, 3.217, 4.994], [-1.564, 2.55, 5.889], [-1.57, 0.589, 5.899], [-11.009, 2.553, 5.909], [-11.009, 0.587, 5.906], [-7.872, 2.55, 5.889], [-7.867, 0.589, 5.899], [-4.718, 2.548, 5.881], [-4.718, 0.588, 5.896], [-4.717, 5.113, 7.692], [-1.554, 5.115, 7.696], [-7.881, 5.115, 7.696], [-11.008, 5.111, 7.705], [-4.717, 3.216, 7.729], [-7.895, 3.22, 7.736], [-1.541, 3.221, 7.736], [-11.009, 3.214, 7.769], [-6.3, 0.586, 8.576], [-3.136, 0.586, 8.577], [-6.317, 2.537, 8.556], [-3.118, 2.537, 8.557], [-9.447, 0.581, 8.614], [-12.57, 0.581, 8.615], [-9.444, 2.539, 8.665], [-12.572, 2.539, 8.666], [-6.326, 5.124, 10.391], [-3.108, 5.123, 10.391], [-9.457, 5.121, 10.421], [-12.559, 5.121, 10.422], [-6.307, 3.238, 10.446], [-3.127, 3.237, 10.45], [-9.427, 3.22, 10.59], [-0.005, 3.219, 10.591], [-4.718, 2.441, 10.998], [-4.719, 0.612, 11.162], [-7.871, 0.596, 11.243], [-1.566, 0.595, 11.246], [-11.009, 0.572, 11.342], [-7.807, 2.466, 11.345], [-1.623, 2.466, 11.348], [-11.006, 2.466, 11.434], [-0.38, 0.112, 13.574], [-9.034, 0.11, 13.575], [-4.696, 0.108, 13.674], [-6.935, 2.66, 14.436], [-2.48, 2.663, 14.439], [-11.0, 2.663, 14.587], [-4.708, 2.644, 15.981], [-8.905, 2.657, 16.103], [-0.511, 2.658, 16.106], [-10.994, 0.111, 16.942], [-2.606, 0.108, 16.87], [-6.806, 0.108, 16.869], [-8.888, 2.651, 19.694], [-0.512, 2.651, 19.688], [-4.705, 2.651, 19.658], [-10.989, 0.1, 20.562], [-2.612, 0.1, 20.541], [-6.798, 0.1, 20.552], [-8.89, 0.101, 22.146], [-0.515, 0.101, 22.132], [-4.704, 0.101, 22.127], [-10.991, 2.649, 23.008], [-2.612, 2.649, 23.004], [-6.792, 2.649, 23.031], [-8.893, 0.098, 25.815], [-0.502, 0.1, 25.768], [-4.688, 0.098, 25.817]]}, "structure_relaxed_in_r2scan": {"lattice_angstrom": [[0.0, 5.098, 0.0], [-12.582, 0.0, 0.0], [-0.414, 2.467, 42.66]], "species": ["Ge", "Ge", "Ge", "Ge", "Ge", "Ge", "Ba", "Ba", "Ba", "N", "Al", "N", "N", "Al", "N", "Al", "Al", "N", "N", "Ga", "Ga", "Ga", "Ga", "N", "N", "Al", "Al", "N", "N", "N", "N", "Al", "Al", "N", "N", "N", "N", "Ga", "Ga", "Ga", "Ga", "Al", "N", "Al", "N", "Al", "N", "Al", "N", "Ga", "N", "Ga", "N", "Ga", "N", "Ga", "N", "Al", "N", "Al", "N", "Al", "N", "Al", "N", "Ga", "N", "Ga", "N", "Ga", "N", "Ga", "N", "Al", "N", "Al", "N", "Al", "N", "Al", "N", "Ga", "N", "Ga", "N", "Ga", "N", "Ga", "N", "Al", "N", "Al", "N", "Al", "N", "Al", "N", "Ga", "N", "Ga", "N", "Ga", "N", "Ga", "N", "Al", "N", "Al", "N", "Al", "N", "Al", "N", "Ga", "N", "Ga", "N", "Ga", "N", "Ga", "N", "Al", "Al", "Al", "Al", "N", "N", "N", "N", "N", "N", "Ga", "Ga", "N", "N", "Ga", "Ga", "Al", "Al", "Al", "Al", "N", "N", "N", "N", "Ga", "N", "N", "N", "N", "Ga", "Ga", "Ga", "Ba", "Ba", "Ba", "Ge", "Ge", "Ge", "Ge", "Ge", "Ge", "Ba", "Ba", "Ba", "Ba", "Ba", "Ba", "Ge", "Ge", "Ge", "Ge", "Ge", "Ge", "Ba", "Ba", "Ba", "Ba", "Ba", "Ba"], "cartesian_positions_angstrom": [[-10.586, 0.19, -16.12], [-2.184, 0.188, -16.105], [-6.385, 0.171, -16.028], [-0.083, 0.188, -14.59], [-8.572, 0.192, -14.501], [-4.205, 0.196, -14.48], [-6.416, 2.727, -13.781], [-2.073, 2.742, -13.702], [-10.672, 2.744, -13.694], [-0.0, 3.186, -11.428], [-0.009, 5.027, -11.398], [-9.444, 3.207, -11.338], [-3.136, 3.214, -11.312], [-9.38, 5.03, -11.305], [-6.291, 3.233, -11.249], [-3.203, 5.03, -11.26], [-6.284, 5.0, -10.994], [-11.004, 0.583, -10.538], [-1.58, 0.587, -10.521], [-11.032, 2.566, -10.48], [-1.543, 2.568, -10.474], [-7.9, 2.573, -10.454], [-4.688, 2.573, -10.452], [-7.87, 0.608, -10.398], [-4.712, 0.611, -10.376], [-11.016, 5.098, -8.664], [-1.564, 5.098, -8.652], [-11.017, 3.207, -8.636], [-1.563, 3.208, -8.63], [-7.872, 3.211, -8.599], [-4.712, 3.211, -8.593], [-7.886, 5.097, -8.561], [-4.699, 5.097, -8.548], [-12.579, 0.584, -7.749], [-9.464, 0.586, -7.72], [-3.118, 0.586, -7.713], [-6.295, 0.583, -7.701], [-12.58, 2.55, -7.724], [-9.452, 2.553, -7.719], [-3.13, 2.553, -7.717], [-6.292, 2.552, -7.712], [-6.292, 0.005, -5.884], [-6.291, 3.211, -5.894], [-3.137, 0.007, -5.892], [-3.143, 3.212, -5.898], [-12.581, 0.009, -5.913], [-12.581, 3.21, -5.906], [-9.444, 0.007, -5.896], [-9.439, 3.212, -5.901], [-7.864, 2.55, -4.994], [-7.864, 0.584, -4.994], [-4.718, 2.55, -4.994], [-4.718, 0.584, -4.994], [-1.573, 2.55, -4.994], [-1.573, 0.584, -4.994], [-11.009, 2.55, -4.994], [-11.009, 0.584, -4.994], [-4.718, 0.012, -3.178], [-4.718, 3.217, -3.178], [-1.573, 0.012, -3.178], [-1.573, 3.217, -3.178], [-11.009, 0.012, -3.178], [-11.009, 3.217, -3.178], [-7.864, 0.012, -3.178], [-7.864, 3.217, -3.178], [-6.291, 2.55, -2.27], [-6.291, 0.584, -2.27], [-3.145, 2.55, -2.27], [-3.145, 0.584, -2.27], [-12.582, 2.55, -2.27], [-12.582, 0.584, -2.27], [-9.436, 2.55, -2.27], [-9.436, 0.584, -2.27], [-3.145, 0.012, -0.454], [-3.145, 3.217, -0.454], [-12.582, 0.012, -0.454], [-12.582, 3.217, -0.454], [-9.436, 0.012, -0.454], [-9.436, 3.217, -0.454], [-6.291, 0.012, -0.454], [-6.291, 3.217, -0.454], [-4.718, 2.55, 0.454], [-4.718, 0.584, 0.454], [-1.573, 2.55, 0.454], [-1.573, 0.584, 0.454], [-11.009, 2.55, 0.454], [-11.009, 0.584, 0.454], [-7.864, 2.55, 0.454], [-7.864, 0.584, 0.454], [-1.573, 0.012, 2.27], [-1.573, 3.217, 2.27], [-11.009, 0.012, 2.27], [-11.009, 3.217, 2.27], [-7.864, 0.012, 2.27], [-7.864, 3.217, 2.27], [-4.718, 0.012, 2.27], [-4.718, 3.217, 2.27], [-3.145, 2.55, 3.178], [-3.145, 0.584, 3.178], [-12.582, 2.55, 3.178], [-12.582, 0.584, 3.178], [-9.436, 2.55, 3.178], [-9.436, 0.584, 3.178], [-6.291, 2.55, 3.178], [-6.291, 0.584, 3.178], [-12.582, 0.012, 4.994], [-12.582, 3.217, 4.994], [-9.436, 0.012, 4.994], [-9.436, 3.217, 4.994], [-6.291, 0.012, 4.994], [-6.291, 3.217, 4.994], [-3.145, 0.012, 4.994], [-3.145, 3.217, 4.994], [-1.564, 2.55, 5.905], [-1.57, 0.591, 5.885], [-11.009, 2.554, 5.93], [-11.009, 0.589, 5.893], [-7.873, 2.55, 5.904], [-7.867, 0.591, 5.884], [-4.718, 2.548, 5.893], [-4.718, 0.591, 5.879], [-4.718, 5.118, 7.692], [-1.553, 5.12, 7.7], [-7.883, 5.12, 7.699], [-11.009, 5.118, 7.71], [-4.717, 3.22, 7.715], [-7.897, 3.223, 7.729], [-1.539, 3.223, 7.73], [-11.009, 3.219, 7.769], [-6.301, 0.598, 8.551], [-3.135, 0.598, 8.552], [-6.319, 2.546, 8.574], [-3.117, 2.546, 8.576], [-9.446, 0.596, 8.592], [-12.572, 0.596, 8.593], [-9.444, 2.55, 8.705], [-12.574, 2.55, 8.707], [-6.332, 5.144, 10.386], [-3.103, 5.144, 10.386], [-9.461, 5.138, 10.418], [-12.557, 5.138, 10.419], [-6.307, 3.256, 10.424], [-3.128, 3.256, 10.428], [-9.425, 3.235, 10.581], [-0.01, 3.234, 10.584], [-4.719, 2.462, 10.999], [-4.718, 0.634, 11.127], [-7.873, 0.622, 11.209], [-1.563, 0.621, 11.212], [-11.009, 0.597, 11.31], [-7.799, 2.496, 11.408], [-1.637, 2.496, 11.413], [-11.007, 2.493, 11.5], [-0.396, 0.11, 13.576], [-9.017, 0.109, 13.576], [-4.7, 0.084, 13.652], [-6.916, 2.656, 14.391], [-2.492, 2.656, 14.396], [-10.996, 2.65, 14.525], [-4.704, 2.63, 15.918], [-8.904, 2.656, 16.031], [-0.503, 2.657, 16.033], [-10.995, 0.104, 16.933], [-2.616, 0.098, 16.865], [-6.791, 0.098, 16.863], [-8.886, 2.65, 19.614], [-0.519, 2.651, 19.611], [-4.704, 2.65, 19.615], [-10.994, 0.102, 20.519], [-2.608, 0.101, 20.512], [-6.799, 0.101, 20.517], [-8.897, 0.1, 22.068], [-0.509, 0.101, 22.06], [-4.703, 0.1, 22.067], [-10.989, 2.651, 22.965], [-2.611, 2.651, 22.965], [-6.798, 2.65, 22.968], [-8.894, 0.1, 25.693], [-0.508, 0.104, 25.65], [-4.702, 0.101, 25.705]]}}, {"contact_face": "(001)", "contact_strains_percent": [4.4, 0.4], "area_angstrom2": 64.1, "formula": "Al36Ba16Ga36Ge12N73", "electron_barrier_eV": 2.09, "hole_barrier_eV": 2.09, "interface_energy_J_per_m2": 1.29, "rough_electron_barrier_at_the_opposite_face_eV": 1.21, "k_mesh": [6, 2, 1], "largest_force_eV_per_angstrom": 0.109, "relaxation_settled": true, "thickest_mixed_layer_angstrom": 0.0, "contact_atoms": 28, "contact_atoms_over_3.6_angstrom_from_the_semiconductors": 19, "structure_from_the_learned_potential": {"lattice_angstrom": [[0.0, 5.098, 0.0], [-12.582, 0.0, 0.0], [4.953, -0.148, 41.013]], "species": ["Ge", "Ba", "Ge", "Ba", "Ge", "Ba", "Ba", "Ba", "N", "Al", "N", "Al", "N", "N", "N", "Al", "Al", "Ga", "N", "N", "N", "Ga", "Ga", "N", "Ga", "N", "N", "Al", "Al", "N", "Al", "N", "Al", "N", "N", "N", "N", "Ga", "Ga", "Ga", "Ga", "Al", "N", "Al", "N", "Al", "N", "Al", "N", "Ga", "N", "Ga", "N", "Ga", "N", "Ga", "N", "Al", "N", "Al", "N", "Al", "N", "Al", "N", "Ga", "N", "Ga", "N", "Ga", "N", "Ga", "N", "Al", "N", "Al", "N", "Al", "N", "Al", "N", "Ga", "N", "Ga", "N", "Ga", "N", "Ga", "N", "Al", "N", "Al", "N", "Al", "N", "Al", "N", "Ga", "N", "Ga", "N", "Ga", "N", "Ga", "N", "Al", "N", "Al", "N", "Al", "N", "Al", "N", "Ga", "N", "Ga", "N", "Ga", "N", "Ga", "N", "Al", "Al", "Al", "Al", "N", "N", "N", "N", "N", "N", "N", "N", "Ga", "Ga", "Ga", "Ga", "Al", "Al", "Al", "Al", "N", "N", "N", "N", "Ga", "Ga", "N", "N", "N", "N", "Ga", "Ga", "Ba", "Ba", "Ba", "Ge", "Ge", "Ge", "Ba", "Ba", "Ge", "Ge", "Ba", "Ba", "Ge", "Ge", "Ba", "Ba", "Ge", "Ge", "Ba", "Ba"], "cartesian_positions_angstrom": [[-1.257, 2.874, -16.493], [-4.718, 2.954, -16.137], [-7.264, 0.331, -15.994], [-11.833, 0.301, -15.89], [-5.516, 0.352, -14.086], [-7.545, 2.862, -13.63], [-2.244, 1.708, -13.568], [-11.385, 2.877, -13.504], [-12.455, 0.427, -13.312], [-12.568, 5.089, -11.494], [-9.449, 3.188, -11.444], [-6.25, 5.031, -11.411], [-3.118, 3.141, -11.406], [-6.334, 3.178, -11.369], [-12.568, 3.193, -11.336], [-9.45, 4.938, -10.958], [-3.157, 4.867, -10.931], [-4.742, 2.519, -10.563], [-7.845, 0.575, -10.472], [-1.562, 0.573, -10.487], [-4.735, 0.558, -10.447], [-7.862, 2.541, -10.445], [-1.538, 2.549, -10.448], [-11.025, 0.579, -10.421], [-11.026, 2.535, -10.414], [-4.716, 3.189, -8.684], [-7.878, 3.203, -8.634], [-1.543, 5.097, -8.601], [-7.838, 5.092, -8.587], [-1.573, 3.206, -8.63], [-4.744, 5.081, -8.591], [-10.999, 3.208, -8.615], [-11.035, 5.097, -8.577], [-3.145, 0.569, -7.745], [-9.432, 0.575, -7.731], [-6.291, 0.584, -7.71], [-0.004, 0.59, -7.704], [-3.157, 2.543, -7.734], [-6.278, 2.552, -7.73], [-0.005, 2.554, -7.703], [-9.433, 2.542, -7.701], [-6.29, 0.007, -5.881], [-6.291, 3.211, -5.918], [-3.144, 0.004, -5.898], [-3.148, 3.206, -5.92], [-12.583, 0.009, -5.877], [-12.581, 3.216, -5.904], [-9.434, 0.006, -5.887], [-9.436, 3.212, -5.904], [-7.864, 2.55, -4.994], [-7.864, 0.584, -4.994], [-4.718, 2.55, -4.994], [-4.718, 0.584, -4.994], [-1.573, 2.55, -4.994], [-1.573, 0.584, -4.994], [-11.009, 2.55, -4.994], [-11.009, 0.584, -4.994], [-4.718, 0.012, -3.178], [-4.718, 3.217, -3.178], [-1.573, 0.012, -3.178], [-1.573, 3.217, -3.178], [-11.009, 0.012, -3.178], [-11.009, 3.217, -3.178], [-7.864, 0.012, -3.178], [-7.864, 3.217, -3.178], [-6.291, 2.55, -2.27], [-6.291, 0.584, -2.27], [-3.145, 2.55, -2.27], [-3.145, 0.584, -2.27], [-12.582, 2.55, -2.27], [-12.582, 0.584, -2.27], [-9.436, 2.55, -2.27], [-9.436, 0.584, -2.27], [-3.145, 0.012, -0.454], [-3.145, 3.217, -0.454], [-12.582, 0.012, -0.454], [-12.582, 3.217, -0.454], [-9.436, 0.012, -0.454], [-9.436, 3.217, -0.454], [-6.291, 0.012, -0.454], [-6.291, 3.217, -0.454], [-4.718, 2.55, 0.454], [-4.718, 0.584, 0.454], [-1.573, 2.55, 0.454], [-1.573, 0.584, 0.454], [-11.009, 2.55, 0.454], [-11.009, 0.584, 0.454], [-7.864, 2.55, 0.454], [-7.864, 0.584, 0.454], [-1.573, 0.012, 2.27], [-1.573, 3.217, 2.27], [-11.009, 0.012, 2.27], [-11.009, 3.217, 2.27], [-7.864, 0.012, 2.27], [-7.864, 3.217, 2.27], [-4.718, 0.012, 2.27], [-4.718, 3.217, 2.27], [-3.145, 2.55, 3.178], [-3.145, 0.584, 3.178], [-12.582, 2.55, 3.178], [-12.582, 0.584, 3.178], [-9.436, 2.55, 3.178], [-9.436, 0.584, 3.178], [-6.291, 2.55, 3.178], [-6.291, 0.584, 3.178], [-12.582, 0.012, 4.994], [-12.582, 3.217, 4.994], [-9.436, 0.012, 4.994], [-9.436, 3.217, 4.994], [-6.291, 0.012, 4.994], [-6.291, 3.217, 4.994], [-3.145, 0.012, 4.994], [-3.145, 3.217, 4.994], [-1.573, 2.551, 5.879], [-1.571, 0.592, 5.891], [-11.006, 2.553, 5.902], [-11.009, 0.587, 5.902], [-7.865, 2.551, 5.888], [-7.866, 0.588, 5.908], [-4.718, 2.55, 5.9], [-4.72, 0.585, 5.906], [-1.571, 5.119, 7.684], [-11.003, 5.11, 7.699], [-4.726, 5.11, 7.713], [-7.864, 5.117, 7.714], [-1.569, 3.227, 7.712], [-7.871, 3.222, 7.726], [-4.721, 3.211, 7.745], [-10.998, 3.212, 7.755], [-3.135, 0.588, 8.586], [-12.578, 0.593, 8.59], [-6.297, 0.58, 8.622], [-9.449, 0.583, 8.62], [-3.119, 2.544, 8.602], [-6.318, 2.536, 8.608], [-0.022, 2.551, 8.606], [-9.407, 2.542, 8.638], [-0.018, 5.11, 10.375], [-3.099, 5.112, 10.387], [-9.427, 5.111, 10.431], [-6.33, 5.108, 10.466], [-6.318, 3.215, 10.478], [-0.024, 3.224, 10.481], [-3.116, 3.219, 10.49], [-9.397, 3.214, 10.562], [-4.724, 2.418, 11.021], [-11.017, 2.428, 11.081], [-4.694, 0.586, 11.238], [-7.893, 0.59, 11.286], [-1.567, 0.576, 11.292], [-11.027, 0.578, 11.352], [-7.794, 2.492, 11.55], [-1.59, 2.529, 11.584], [-0.326, 0.078, 13.436], [-4.063, 4.97, 13.621], [-8.886, 0.173, 13.655], [-6.798, 2.748, 14.135], [-8.634, 2.731, 16.166], [-2.255, 0.193, 16.444], [-12.61, 2.73, 16.527], [-6.19, 0.221, 16.382], [-7.188, 2.75, 18.388], [-0.877, 0.202, 18.635], [-3.356, 2.75, 18.381], [-9.641, 0.186, 18.278], [-8.771, 2.729, 20.443], [-2.518, 0.193, 20.704], [-12.583, 2.747, 20.717], [-6.248, 0.191, 20.583], [-7.251, 2.734, 22.575], [-0.947, 0.215, 22.798], [-3.444, 2.747, 22.956], [-9.778, 0.184, 22.592]]}, "structure_relaxed_in_r2scan": {"lattice_angstrom": [[0.0, 5.098, 0.0], [-12.582, 0.0, 0.0], [5.021, -0.14, 41.026]], "species": ["Ge", "Ba", "Ge", "Ba", "Ge", "Ba", "Ba", "Ba", "N", "Al", "N", "Al", "N", "N", "N", "Al", "Al", "Ga", "N", "N", "N", "Ga", "Ga", "N", "Ga", "N", "N", "Al", "Al", "N", "Al", "N", "Al", "N", "N", "N", "N", "Ga", "Ga", "Ga", "Ga", "Al", "N", "Al", "N", "Al", "N", "Al", "N", "Ga", "N", "Ga", "N", "Ga", "N", "Ga", "N", "Al", "N", "Al", "N", "Al", "N", "Al", "N", "Ga", "N", "Ga", "N", "Ga", "N", "Ga", "N", "Al", "N", "Al", "N", "Al", "N", "Al", "N", "Ga", "N", "Ga", "N", "Ga", "N", "Ga", "N", "Al", "N", "Al", "N", "Al", "N", "Al", "N", "Ga", "N", "Ga", "N", "Ga", "N", "Ga", "N", "Al", "N", "Al", "N", "Al", "N", "Al", "N", "Ga", "N", "Ga", "N", "Ga", "N", "Ga", "N", "Al", "Al", "Al", "Al", "N", "N", "N", "N", "N", "N", "N", "N", "Ga", "Ga", "Ga", "Ga", "Al", "Al", "Al", "Al", "N", "N", "N", "N", "Ga", "Ga", "N", "N", "N", "N", "Ga", "Ga", "Ba", "Ba", "Ba", "Ge", "Ge", "Ge", "Ba", "Ba", "Ge", "Ge", "Ba", "Ba", "Ge", "Ge", "Ba", "Ba", "Ge", "Ge", "Ba", "Ba"], "cartesian_positions_angstrom": [[-1.343, 2.849, -16.552], [-4.786, 2.941, -16.182], [-7.281, 0.337, -16.018], [-11.931, 0.28, -15.984], [-5.502, 0.366, -14.034], [-7.514, 2.874, -13.658], [-2.22, 1.788, -13.62], [-11.367, 2.88, -13.548], [-12.414, 0.448, -13.314], [-12.561, 5.1, -11.509], [-9.451, 3.205, -11.431], [-6.249, 5.052, -11.418], [-3.114, 3.163, -11.383], [-6.333, 3.208, -11.326], [-12.565, 3.217, -11.333], [-9.454, 4.974, -11.014], [-3.162, 4.908, -11.0], [-4.74, 2.538, -10.561], [-7.851, 0.59, -10.464], [-1.564, 0.585, -10.49], [-4.732, 0.572, -10.435], [-7.866, 2.56, -10.446], [-1.532, 2.565, -10.459], [-11.024, 0.595, -10.41], [-11.028, 2.555, -10.427], [-4.715, 3.198, -8.662], [-7.88, 3.211, -8.615], [-1.547, 5.105, -8.621], [-7.844, 5.101, -8.6], [-1.57, 3.212, -8.62], [-4.74, 5.089, -8.6], [-11.0, 3.215, -8.605], [-11.031, 5.106, -8.588], [-3.141, 0.576, -7.736], [-9.433, 0.581, -7.719], [-6.292, 0.589, -7.709], [-0.005, 0.596, -7.705], [-3.154, 2.547, -7.737], [-6.279, 2.556, -7.735], [-0.003, 2.559, -7.71], [-9.435, 2.545, -7.702], [-6.291, 0.007, -5.89], [-6.291, 3.211, -5.912], [-3.144, 0.005, -5.905], [-3.146, 3.206, -5.912], [-12.584, 0.009, -5.887], [-12.58, 3.215, -5.899], [-9.435, 0.006, -5.893], [-9.436, 3.212, -5.895], [-7.864, 2.55, -4.994], [-7.864, 0.584, -4.994], [-4.718, 2.55, -4.994], [-4.718, 0.584, -4.994], [-1.573, 2.55, -4.994], [-1.573, 0.584, -4.994], [-11.009, 2.55, -4.994], [-11.009, 0.584, -4.994], [-4.718, 0.012, -3.178], [-4.718, 3.217, -3.178], [-1.573, 0.012, -3.178], [-1.573, 3.217, -3.178], [-11.009, 0.012, -3.178], [-11.009, 3.217, -3.178], [-7.864, 0.012, -3.178], [-7.864, 3.217, -3.178], [-6.291, 2.55, -2.27], [-6.291, 0.584, -2.27], [-3.145, 2.55, -2.27], [-3.145, 0.584, -2.27], [-12.582, 2.55, -2.27], [-12.582, 0.584, -2.27], [-9.436, 2.55, -2.27], [-9.436, 0.584, -2.27], [-3.145, 0.012, -0.454], [-3.145, 3.217, -0.454], [-12.582, 0.012, -0.454], [-12.582, 3.217, -0.454], [-9.436, 0.012, -0.454], [-9.436, 3.217, -0.454], [-6.291, 0.012, -0.454], [-6.291, 3.217, -0.454], [-4.718, 2.55, 0.454], [-4.718, 0.584, 0.454], [-1.573, 2.55, 0.454], [-1.573, 0.584, 0.454], [-11.009, 2.55, 0.454], [-11.009, 0.584, 0.454], [-7.864, 2.55, 0.454], [-7.864, 0.584, 0.454], [-1.573, 0.012, 2.27], [-1.573, 3.217, 2.27], [-11.009, 0.012, 2.27], [-11.009, 3.217, 2.27], [-7.864, 0.012, 2.27], [-7.864, 3.217, 2.27], [-4.718, 0.012, 2.27], [-4.718, 3.217, 2.27], [-3.145, 2.55, 3.178], [-3.145, 0.584, 3.178], [-12.582, 2.55, 3.178], [-12.582, 0.584, 3.178], [-9.436, 2.55, 3.178], [-9.436, 0.584, 3.178], [-6.291, 2.55, 3.178], [-6.291, 0.584, 3.178], [-12.582, 0.012, 4.994], [-12.582, 3.217, 4.994], [-9.436, 0.012, 4.994], [-9.436, 3.217, 4.994], [-6.291, 0.012, 4.994], [-6.291, 3.217, 4.994], [-3.145, 0.012, 4.994], [-3.145, 3.217, 4.994], [-1.569, 2.553, 5.901], [-1.572, 0.595, 5.873], [-11.007, 2.554, 5.922], [-11.009, 0.592, 5.881], [-7.869, 2.551, 5.909], [-7.864, 0.59, 5.89], [-4.718, 2.55, 5.908], [-4.718, 0.589, 5.889], [-1.565, 5.124, 7.68], [-11.005, 5.119, 7.693], [-4.726, 5.114, 7.709], [-7.87, 5.122, 7.712], [-1.559, 3.231, 7.717], [-7.884, 3.224, 7.729], [-4.719, 3.215, 7.733], [-11.002, 3.223, 7.746], [-3.133, 0.602, 8.558], [-12.58, 0.612, 8.553], [-6.296, 0.591, 8.594], [-9.449, 0.602, 8.582], [-3.115, 2.555, 8.614], [-6.321, 2.543, 8.609], [-0.001, 2.566, 8.664], [-9.436, 2.556, 8.69], [0.001, 5.135, 10.343], [-3.091, 5.134, 10.367], [-9.455, 5.138, 10.4], [-6.335, 5.128, 10.451], [-6.316, 3.234, 10.457], [-0.014, 3.248, 10.489], [-3.129, 3.241, 10.478], [-9.417, 3.24, 10.549], [-4.731, 2.438, 11.046], [-11.026, 2.526, 11.399], [-4.693, 0.602, 11.19], [-7.901, 0.621, 11.233], [-1.559, 0.604, 11.25], [-11.029, 0.602, 11.273], [-7.816, 2.518, 11.495], [-1.575, 2.551, 11.569], [-0.167, 0.121, 13.368], [-3.969, 4.97, 13.549], [-8.978, 0.183, 13.576], [-6.81, 2.79, 14.05], [-8.534, 2.731, 16.079], [-2.432, 0.151, 16.464], [-12.966, 2.704, 16.206], [-6.145, 0.212, 16.323], [-7.185, 2.744, 18.339], [-0.935, 0.186, 18.542], [-3.446, 2.722, 18.448], [-9.708, 0.185, 18.11], [-8.779, 2.729, 20.346], [-2.503, 0.187, 20.704], [-12.584, 2.738, 20.572], [-6.272, 0.18, 20.537], [-7.29, 2.713, 22.525], [-0.943, 0.204, 22.758], [-3.433, 2.742, 22.941], [-9.803, 0.173, 22.493]]}}], "notes_on_the_results": {"notes": ["the search could add or remove atoms at the chemical potentials given, as if from a reservoir, and the interface energy includes what that gained; had the two crystals been their only source, with pure elements left over or the alloy's proportions shifted, the same cells would give 1.51 J/m², or less if those elements reacted in turn"]}, "run_times": ["structure search with the learned potential PET-MAD, 2 runs (173 to 180 atoms): 658 to 684 s each on 16 vCPUs (Intel Xeon).", "r²SCAN relaxation in our DFT code, 2 runs (173 to 180 atoms): 343 to 767 s each on 16 vCPUs (Intel Xeon).", "r²SCAN single point in our DFT code (180 atoms): 2,242 s on 16 vCPUs (Intel Xeon).", "r²SCAN single point in our DFT code (173 atoms): 331 s on 16 vCPUs (Intel Xeon)."]}